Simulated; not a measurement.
{"material": "amorphous Ge₃₅Te₃₆Se₂₉", "family": "infrared chalcogenide glasses", "design": {"base": "Ge", "second": "Te", "second_percent": 36, "third": "Se", "third_percent": 29, "fourth": null, "fourth_percent": 0}, "nominal_atomic_percent": {"Ge": 35.0, "Se": 29.0, "Te": 36.0}, "method": "One cell of this glass, which learned potentials quenched from the melt and DFT then relaxed. One cell's values scatter about the glass's. The melts were cooled under a load, which was chosen to bring six trial glasses near their measured densities. So fast a quench leaves more disorder than a real glass has, and the composition may really crystallise or unmix. VASP then calculated the cells in r²SCAN+rVV10 at one k-point, without spin. A cell counts as relaxed if no force is over 0.15 eV/Å. A learned potential proposes how the ions follow a strain or a field, and directions in which it slides are pinned. That can leave one cell's modulus a fifth too high. The moduli are Voigt's averages, an upper bound. Neighbours are counted within 0.4 Å of the sum of their covalent radii but not across four-membered rings, and their means are over the atoms. The mean bond length averages each kind of bond's median. The formation energy is from the elements' crystals and molecules, whose runs had their own cutoff and k-meshes, with no correction. The electrons' responses are plain r²SCAN's. The spectrum is of independent electrons on a finer mesh, with the empty bands raised by HSE06's shift. Tauc's line is fitted where α is 100,000 to 400,000 per cm. The index is at 1550 nm, from that spectrum alone. The index leaves out the defects' absorption, below the Tauc gap or under 0.25 eV in r²SCAN. A nearly gapless cell's index can be a fifth from the others'.", "check_against_measurements": {"summary": "Against measurements on chalcogenide films and glasses, this method's mean error, and its root-mean-square error in a change, were: density 3% low and 4% (32 cases, and 1 with no value); Young's modulus 14% low and 20% (32 cases); index 7% high and 11% (18 cases); dielectric constant κ 4% high and 24% (8 cases, and 2 with no value); Tauc gap 22% low and 29% (27 cases). Over amorphous materials of all sorts, they were 1% high and 2% for 50 bond lengths, and 1% high and 13% for 53 coordination numbers. Between like materials the Tauc gap did no better than predicting no change. There were too few cases to judge dielectric constant κ. No formation energy or thermal conductivity was compared.", "properties": {"density": {"bar": "met", "least_change_taken_as_resolved": "10%"}, "Young's modulus": {"bar": "missed, with an error in a change of 20%, against a bar of 13% and 44% for predicting no change", "least_change_taken_as_resolved": "22%"}, "refractive index": {"bar": "missed, with an error in a change of 11%, against a bar of 3.5% and 22% for predicting no change", "least_change_taken_as_resolved": "13%"}, "mean bond length": {"bar": "missed, with an error in a change of 2.7% among films, against a bar of 2% and 22% for predicting no change", "least_change_taken_as_resolved": "4%"}, "mean coordination number": {"bar": "missed, with an error in a change of 13% (15% among films), against a bar of 10% and 69% for predicting no change", "least_change_taken_as_resolved": "17%"}}, "failed": {"Tauc gap, between like materials": "an error in a change of 29%, against a bar of 9% and 24% for predicting no change"}}, "atoms_in_the_cell": {"Ge": 35, "Se": 29, "Te": 36}, "density_g_per_cm3": 4.96, "youngs_modulus_gpa": 20.803, "mean_coordination": 2.64, "mean_bond_length_angstrom": 2.532, "formation_energy_ev_per_atom": -0.052, "bulk_modulus_gpa": 15.088, "shear_modulus_gpa": 8.189, "failures": [], "structure_from_the_learned_potential": {"cubic_cell_side_angstrom": 14.543, "positions_angstrom": {"Ge": [[0.276, 13.75, 10.944], [5.074, 5.237, 9.999], [4.954, 2.043, 13.831], [6.407, 5.557, 13.218], [10.14, 13.397, 1.435], [1.468, 10.833, 0.896], [6.785, 7.787, 7.459], [2.531, 13.537, 8.713], [9.565, 14.005, 7.476], [10.652, 10.735, 13.336], [9.567, 9.727, 5.821], [11.942, 6.458, 4.026], [7.306, 0.118, 3.344], [0.558, 4.757, 5.822], [4.326, 9.571, 1.718], [14.169, 10.194, 10.035], [3.014, 4.258, 12.673], [12.364, 4.091, 13.279], [10.744, 3.739, 1.889], [2.795, 7.22, 4.191], [8.01, 13.233, 10.982], [9.324, 1.359, 5.871], [8.132, 9.187, 10.791], [12.766, 0.189, 6.292], [12.754, 7.038, 7.813], [10.544, 12.618, 3.874], [2.683, 1.67, 6.083], [13.98, 13.737, 1.647], [7.325, 7.627, 3.438], [0.609, 6.743, 12.51], [5.437, 12.004, 3.983], [6.165, 5.656, 6.415], [12.673, 9.846, 2.646], [13.482, 6.776, 0.808], [9.939, 2.815, 8.966]], "Se": [[7.234, 1.859, 4.921], [0.364, 14.524, 8.678], [12.903, 2.553, 11.528], [6.683, 3.579, 0.017], [13.005, 4.956, 8.905], [1.267, 4.856, 11.223], [9.673, 3.525, 6.765], [4.181, 6.312, 12.944], [10.502, 6.267, 2.2], [7.002, 9.205, 5.518], [12.12, 14.174, 0.232], [7.301, 5.676, 11.051], [3.892, 6.512, 6.278], [2.453, 12.753, 10.996], [8.944, 12.196, 14.252], [12.758, 6.49, 12.702], [7.411, 5.349, 4.472], [1.334, 13.147, 0.32], [3.277, 9.957, 14.148], [8.761, 8.11, 8.753], [1.115, 3.01, 7.311], [5.021, 14.272, 2.929], [6.028, 3.938, 7.993], [13.205, 12.025, 11.279], [8.706, 0.806, 1.553], [1.362, 6.64, 0.191], [8.015, 12.782, 4.638], [13.779, 7.984, 3.699], [11.12, 0.856, 4.425]], "Te": [[4.355, 2.504, 11.304], [0.248, 1.172, 12.646], [4.787, 7.049, 2.321], [4.652, 8.1, 8.915], [0.191, 1.25, 3.089], [0.195, 10.641, 7.499], [7.396, 13.024, 8.434], [5.451, 14.04, 14.35], [11.441, 0.647, 8.909], [2.537, 10.648, 3.312], [9.177, 0.733, 12.072], [11.999, 8.857, 9.541], [2.728, 2.943, 0.348], [5.621, 9.737, 10.962], [13.431, 3.804, 1.068], [12.798, 4.131, 4.761], [13.571, 12.087, 3.695], [10.067, 9.875, 3.04], [0.679, 7.135, 6.966], [9.439, 8.085, 12.836], [1.607, 14.153, 4.884], [5.527, 13.214, 11.737], [1.969, 4.613, 3.572], [9.768, 11.278, 10.761], [10.817, 4.906, 10.201], [10.582, 7.097, 6.166], [11.445, 12.326, 6.859], [2.803, 11.417, 7.234], [4.344, 0.641, 7.82], [7.778, 2.187, 10.212], [13.602, 9.879, 0.205], [4.109, 3.105, 4.423], [6.548, 10.808, 1.851], [7.349, 7.605, 0.031], [1.464, 9.031, 11.458], [9.868, 3.938, 13.799]]}}, "structure_relaxed_by_dft": {"cubic_cell_side_angstrom": 14.668, "positions_angstrom": {"Ge": [[0.313, 13.862, 11.001], [5.336, 5.171, 10.003], [4.999, 2.14, 13.926], [6.384, 5.755, 13.376], [10.176, 13.453, 1.414], [1.291, 10.658, 0.928], [6.828, 7.854, 7.482], [2.536, 13.667, 8.668], [9.685, 14.135, 7.601], [10.616, 10.861, 13.348], [9.535, 9.778, 5.795], [11.895, 6.593, 4.148], [7.47, 0.277, 3.443], [0.538, 4.791, 5.561], [4.182, 9.546, 1.866], [14.068, 10.254, 10.246], [3.068, 4.346, 12.602], [12.517, 3.967, 13.446], [10.751, 3.918, 1.902], [3.229, 7.197, 4.934], [8.125, 13.447, 11.231], [9.581, 1.336, 5.971], [8.05, 9.379, 10.818], [12.909, 14.563, 6.386], [12.886, 7.758, 7.787], [10.542, 12.64, 3.834], [2.652, 1.577, 5.793], [13.999, 13.713, 1.615], [7.471, 7.683, 3.533], [0.574, 6.783, 12.58], [5.427, 12.401, 4.162], [6.512, 5.611, 6.561], [12.559, 9.869, 2.665], [13.682, 6.702, 0.87], [10.385, 2.865, 9.12]], "Se": [[7.503, 1.975, 5.059], [0.361, 14.622, 8.718], [13.193, 2.653, 11.572], [6.655, 3.765, 0.052], [13.323, 5.501, 8.726], [1.304, 4.999, 11.163], [10.06, 3.479, 6.876], [4.171, 6.435, 12.888], [10.621, 6.454, 2.172], [6.918, 9.28, 5.52], [12.169, 14.164, 0.169], [7.382, 5.867, 11.253], [4.128, 5.687, 6.668], [2.504, 12.921, 10.971], [8.897, 12.296, 14.372], [12.879, 6.443, 13.045], [7.607, 5.394, 4.514], [1.262, 12.985, 0.406], [3.175, 9.867, 14.377], [8.762, 8.288, 8.795], [0.994, 2.885, 6.908], [5.14, 0.056, 3.047], [6.838, 4.035, 8.267], [13.345, 12.201, 11.468], [8.847, 0.835, 1.616], [1.394, 6.58, 0.101], [7.989, 12.934, 4.628], [13.667, 8.242, 4.03], [11.356, 0.752, 4.526]], "Te": [[4.562, 2.579, 11.358], [0.373, 1.159, 12.694], [5.023, 7.1, 2.3], [4.665, 7.948, 8.937], [0.247, 1.112, 2.937], [0.073, 10.631, 7.679], [7.415, 13.641, 8.703], [5.482, 14.251, 14.535], [11.648, 0.553, 9.006], [2.114, 10.16, 3.365], [9.417, 0.691, 12.397], [11.92, 8.816, 10.196], [2.725, 3.111, 0.187], [5.518, 9.92, 10.788], [13.469, 3.681, 1.166], [12.857, 4.215, 4.637], [13.504, 12.128, 3.681], [9.938, 9.961, 2.958], [0.933, 7.069, 6.672], [9.359, 8.325, 12.875], [1.696, 14.092, 4.684], [5.636, 13.3, 11.981], [2.146, 5.045, 3.499], [9.743, 11.431, 10.756], [11.298, 5.016, 10.205], [10.493, 7.19, 6.287], [11.45, 12.289, 7.065], [2.683, 11.381, 7.401], [4.309, 0.672, 7.631], [8.324, 2.501, 10.682], [13.524, 9.783, 0.201], [3.888, 2.877, 3.845], [6.223, 11.108, 1.949], [7.226, 7.792, 0.118], [1.329, 9.158, 11.637], [10.004, 4.056, 13.918]]}}, "run_times": ["melt and quench on a learned NEP in LAMMPS, and an anneal on PET-MAD-S 1.6, 6 runs (100 atoms): 683 to 1,253 s each on 4 vCPUs (AMD EPYC, Intel Xeon).", "r²SCAN+rVV10 relaxation in VASP, 6 runs (100 atoms): 348 to 1,415 s each on 16 vCPUs (AMD EPYC, Intel Xeon).", "r²SCAN response to a field in VASP, 3 runs (100 atoms): 1,481 to 2,305 s each on 16 vCPUs (AMD EPYC, Intel Xeon).", "r²SCAN+rVV10 force constants in VASP, 3 runs (100 atoms): 511 to 650 s each on 16 vCPUs (AMD EPYC).", "r²SCAN+rVV10 elastic constants in VASP, 6 runs (100 atoms): 825 to 995 s each on 16 vCPUs (AMD EPYC, Intel Xeon).", "HSE06 levels in VASP, 4 runs (100 atoms): 166 to 226 s each on 16 vCPUs (AMD EPYC, Intel Xeon).", "r²SCAN optical spectrum in VASP, 4 runs (100 atoms): 501 to 666 s each on 16 vCPUs (AMD EPYC, Intel Xeon).", "r²SCAN response to a field in VASP, with no result: 152 s on 16 vCPUs (AMD EPYC)."]}